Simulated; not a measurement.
{"formula": "HfSbS4", "space_group": "C2/m", "property": "phonon spectrum", "method": {"name": "harmonic phonons by finite displacements in r²SCAN+rVV10", "program": "Our DFT code for the forces and phonopy 4.13 for the interpolation, with our own scripts for the force constants and sums", "known_error": "In our tests of r²SCAN, 11 of 136 crystals with a measured structure had an imaginary mode, and in 7 crystals whose lowest mode was at 20i to 73i cm⁻¹, VASP's lay within 9 cm⁻¹ of it."}, "notes": ["The force constants are from frozen waves at 6 distinct wavevectors, on a superlattice that is at least 7 Å across.", "The electrons are smeared by 0.15 eV, which weakens any anomaly that comes from the Fermi surface.", "The zone's boundary is listed only where a wave doubles the cell.", "In a metal an imaginary mode can depend on the functional: in our test on a compound without moments, one of about 70i cm⁻¹ in r²SCAN was a real 75 in PBEsol.", "The k-points can move a metal's low modes far: in our tests a denser mesh raised one by half in one metal, and made a large imaginary one real in another.", "The dispersion's lines are in the reciprocal axes of the conventional cell, and run from Γ up to the wave that doubles the primitive cell. A point with * is interpolated, which is least sure for the lowest branches, and can make a real mode imaginary. On a superlattice under 10 Å across, a low mode with * can be off by half or more, as one was in our test of HfVGe.", "A negative frequency is an imaginary one.", "Wavevectors q are in the reciprocal axes of the conventional cell.", "The values leave out spin–orbit coupling."], "caution": "Some of these results are doubtful; see the notes after them.", "structure": {"cell": {"a": 13.435, "b": 3.652, "c": 6.484, "beta": 118.87}, "sites": [["Hf", "2a", 0, 0, 0], ["Sb", "2d", 0, 0.5, 0.5], ["S", "4i", 0.1251, 0, 0.8031], ["S", "4i", 0.3787, 0, 0.7145]], "relaxed_in": "r²SCAN+rVV10", "starting_structure": "a calculated one from the Alexandria database"}, "values": {"has_imaginary_modes": true, "most_imaginary_frequency_cm-1": -86, "most_imaginary_at": "q = (1/2, 1/2, 0)", "highest_frequency_cm-1": 333, "optical_frequencies_at_gamma_cm-1": [52, 73, 141, 172, 179, 201, 227, 235, 245, 246, 266, 274, 294, 314, 333], "frequencies_at_zone_boundary_cm-1": {"q = (1/2, 1/2, 0)": [-86, 55, 66, 95, 104, 138, 150, 186, 224, 228, 233, 238, 247, 280, 287, 288, 296, 324], "q = (0, 0, 1/2)": [-67, 38, 56, 59, 68, 111, 124, 182, 189, 221, 229, 248, 252, 272, 290, 300, 305, 325], "q = (1, 0, 1/2)": [22, 36, 47, 58, 67, 114, 122, 179, 181, 218, 234, 245, 252, 278, 286, 288, 310, 326], "q = (1, 0, 0)": [24, 24, 44, 55, 74, 144, 179, 186, 205, 221, 238, 242, 243, 256, 273, 298, 326, 329], "q = (1/2, 1/2, 1/2)": [56, 61, 80, 83, 139, 148, 195, 210, 210, 222, 227, 248, 261, 270, 278, 288, 305, 328]}, "dispersion_cm-1": {"(ζ, 0, 0)": {"ζ = 0": [0, 0, 0, 52, 73, 141, 172, 179, 201, 227, 235, 245, 246, 266, 274, 294, 314, 333], "ζ = 1/4*": [9, 9, 17, 52, 73, 141, 172, 180, 201, 226, 235, 244, 246, 265, 273, 295, 316, 333], "ζ = 1/2*": [17, 17, 32, 53, 74, 142, 175, 183, 203, 224, 236, 244, 244, 261, 273, 296, 320, 332], "ζ = 3/4*": [22, 22, 41, 55, 74, 143, 178, 185, 204, 222, 237, 243, 244, 257, 273, 297, 324, 330], "ζ = 1": [24, 24, 44, 55, 74, 144, 179, 186, 205, 221, 238, 242, 243, 256, 273, 298, 326, 329]}, "(0, ζ, 0)": {"ζ = 0": [0, 0, 0, 52, 73, 141, 172, 179, 201, 227, 235, 245, 246, 266, 274, 294, 314, 333], "ζ = 1/4*": [46, 52, 56, 72, 108, 135, 150, 184, 221, 232, 234, 248, 251, 262, 283, 292, 294, 317], "ζ = 1/2*": [-86, 55, 66, 95, 104, 138, 151, 186, 225, 226, 233, 241, 244, 282, 284, 290, 296, 324], "ζ = 3/4*": [51, 57, 57, 75, 106, 139, 153, 189, 218, 231, 235, 248, 250, 261, 282, 290, 307, 311], "ζ = 1": [24, 24, 44, 55, 74, 144, 179, 186, 205, 221, 238, 242, 243, 256, 273, 298, 326, 329]}, "(0, 0, ζ)": {"ζ = 0": [0, 0, 0, 52, 73, 141, 172, 179, 201, 227, 235, 245, 246, 266, 274, 294, 314, 333], "ζ = 1/8*": [7, 21, 31, 54, 73, 138, 164, 172, 199, 228, 231, 246, 247, 270, 275, 295, 313, 332], "ζ = 1/4*": [18, 39, 57, 61, 72, 104, 147, 175, 196, 226, 228, 247, 250, 272, 281, 296, 310, 330], "ζ = 3/8*": [-12, 32, 53, 58, 70, 90, 137, 179, 192, 222, 229, 248, 252, 272, 287, 298, 307, 326], "ζ = 1/2": [-67, 38, 56, 59, 68, 111, 124, 182, 189, 221, 229, 248, 252, 272, 290, 300, 305, 325]}}, "density_of_states": {"bin_width_cm-1": 20, "percent_of_modes": [0, 3, 10, 6, 6, 3, 5, 5, 3, 4, 5, 10, 11, 8, 9, 7, 3], "percent_imaginary": 0.6}, "mean_frequency_cm-1": null, "zero_point_energy_meV_per_atom": null, "vibrational_entropy_J_per_K_mol_atoms": null, "isochoric_heat_capacity_J_per_K_mol_atoms": null}, "ground_state": {"method": "r²SCAN+rVV10", "program": "our DFT code", "energy_above_hull_meV_per_atom": 73, "magnetic_order": "none"}, "notes_on_the_results": {"notes": ["The imaginary modes weren't calculated again with more k-points, although too few can make one where the bands are steep.", "There are imaginary modes at 2 of the 6 wavevectors that were calculated. The lowest calculated mode is 86i cm⁻¹ at q = (1/2, 1/2, 0). It has 89% of its kinetic energy on S and 11% on Hf. S moves furthest. So the crystal, as calculated, would distort at 0 K, unless zero-point motion prevents it. Heat can make such a structure stable, which harmonic phonons can't show.", "The sums over the modes don't count as values, since they need every mode to be real. With every imaginary mode, which is 0.6% of all, taken as a real one of the same size, the sums over the zone give a mean frequency of 192 cm⁻¹, a zero-point energy of 35.7 meV per atom, and at 298 K an entropy of 32.2 and a heat capacity of 22.9 J/(K·mol of atoms)."]}, "run_times": {"this_property": ["Our DFT code, r²SCAN+rVV10 single point, 58 runs: from 6 s (6 atoms, 768 k-points) to 78 s (12 atoms, 384 k-points) on 16 vCPUs, summing to 39 min.", "phonopy, phonon spectrum and thermal properties from given force constants (6 atoms): 2 s on 4 vCPUs (AMD EPYC).", "phonopy, phonon density of states from given force constants (6 atoms): 1 s on 4 vCPUs (AMD EPYC).", "phonopy, phonon dispersion from given force constants (6 atoms): 1 s on 4 vCPUs (AMD EPYC).", "Together these used 10 vCPU-hours."]}}